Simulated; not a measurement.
{"formula": "Zr6Ni16Si7", "space_group": "Fm-3m", "property": "plasma frequency and Fermi velocity", "method": {"name": "r²SCAN", "program": "The DFT code and BoltzTraP2 26.3.1", "known_error": "In our tests on 28 metals, its plasma frequencies missed the measured ones by 13% in the median and were mostly too high, most of all in the magnets Fe and FeSn, at 1.7 and 2.6 times the measured."}, "notes": ["BoltzTraP2 interpolated the bands from 364 irreducible k-points. The sums over the Fermi surface are at 300 K, without spin–orbit coupling. The plasma frequency is Drude's, unscreened. All electrons are taken to have one mean free path λ, which isn't calculated. Correlations that make electrons heavier are left out."], "values": {"plasma_frequency_eV": 1.93, "rms_fermi_velocity_1e5_m_per_s": 1.81, "resistivity_times_mean_free_path_1e-16_ohm_m2": 26.7}, "structure": {"cell": {"a": 11.389}, "sites": [["Zr", "24e", 0.2921, 0, 0], ["Ni", "32f", 0.1184, 0.1184, 0.1184], ["Ni", "32f", 0.3305, 0.3305, 0.3305], ["Si", "4a", 0, 0, 0], ["Si", "24d", 0, 0.25, 0.25]], "relaxed_in": "r²SCAN", "starting_structure": "a calculated one from the Materials Project"}, "ground_state": {"method": "r²SCAN", "program": "dft", "energy_above_hull_meV_per_atom": 0, "magnetic_order": "none"}, "notes_on_the_results": {"notes": ["On their own k-mesh, these sums have 0.55 states per eV and atom at the Fermi level."]}, "run_times": {"this_property": ["r²SCAN single point with band energies, 9 runs (29 atoms, 5×5×5 k-mesh): from 13 s (bands at 16 k-points) to 2.2 min (bands at 364 k-points) on 16 vCPUs (AMD EPYC), summing to 10 min.", "BoltzTraP2, band interpolation and Boltzmann transport, 5 runs (29 atoms, 13 bands): from 3 s (16 irreducible k-points) to 9 s (364 irreducible k-points) on 4 vCPUs (Intel Xeon), summing to 23 s.", "Together these used 2.8 vCPU-hours."]}}